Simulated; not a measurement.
{"step": "chain-C6* → 2 CCC*", "abbreviations": {"chain-C6": "a chain of bare carbon atoms, C6"}, "face": "γ-TiAl(110)", "about": "Part of a survey of atoms and small clusters of C, B, Si and P, some with N or O, which a precursor or co-reactant might leave in the thermal atomic layer deposition of TiAl on itself. The slab was cut from the crystal at rev-vdW-DF2's lattice (a = 2.808, c = 4.064 Å), and is 8.4 Å thick, with its lowest 57% of atoms held and Al outermost. Its indices are those of the usual four-atom cell, whose a is √2 times that one. In rev-vdW-DF2 it had the lowest surface energy, by only 1 to 3%, of 8 endings of 5 low-index faces that aren't polar, each in its smallest cell, at chemical potentials midway between those of the film's equilibria with its two neighbouring solids. In rev-vdW-DF2's tests of this slab with Cl, CO and an adatom, a finer k-mesh than the energies' moved an energy of adsorption by up to 0.02 eV (1.3%), a wider cell (where the site was the same) by 0.02 eV (1.4%), and more held layers by 0.09 eV (6.0%), where the percentages are of those energies' mean size. The film is taken to be this form of the crystal, though it may grow in another, or be amorphous. The clean slab has no moment in rev-vdW-DF2, but r²SCAN+rVV10 has a magnetic state that is 5 meV an atom lower, which isn't used.", "method": "Plane-wave PAW DFT in our DFT code. rev-vdW-DF2 made the structures and vibrations, from starts that learned potentials proposed, and r²SCAN+rVV10, optB88-vdW and RPBE are single points on those structures. optB88-vdW is close kin to rev-vdW-DF2, so their agreement shows little, and RPBE has no dispersion, so it binds large fragments too weakly. A star marks what is adsorbed. Each fragment is alone in its cell on a clean face, where a film that grows is crowded and rough. Energies are electronic, with no zero-point energy unless they say so. The slab is Al48Ti36, with its lowest 48 atoms held, in a cell of 1.37 nm² by 22.5 Å, with a dipole correction. Its k-mesh is 2×2 shifted for structures and 3×3 for energies, which are extrapolated from a Gaussian smearing of 0.2 eV. Each energy had a search for lower electronic states. rev-vdW-DF2's also tested for a magnet, and the other methods have spin only where it found one. Wavenumbers are with the slab held still, so by the reduced mass the stretch of a bond to one of its atoms is too low, by up to about half where that atom is much the lighter. Reactants and products are each at their lowest found, and apart, from runs that aren't among those timed here. Atoms count as bonded within 1.22 times the sum of their covalent radii plus 0.1 Å, and hollows of different stacking aren't told apart.", "search": "The learned potential PET-MAD began 18 scans and 40 guesses with the bonds half made, and refined the lowest, which it also tried at 24 other places. Another learned potential climbed from 32 copies of the lowest tops. DFT tried 3 of the lowest paths, and a lower one may exist. Moves between sites and conformers are taken to be faster than the step. One calculator jumped between all these structures, which is the likely cause of any warning on its trajectory's energy.", "known_errors": ["Against 15 barriers of small molecules on Ru, Rh, Ir and NiAl, derived from measurements (three are those of functionals that match molecular beams, one of them RPBE), the mean absolute error was 0.41 eV (46% of the mean size) in rev-vdW-DF2, 0.50 (55%) in r²SCAN+rVV10, 0.35 (39%) in optB88-vdW and 0.16 (18%) in RPBE. On average rev-vdW-DF2 put the 7 from the gas 0.56 eV (77%) too low, the 5 splittings on the surface 0.29 eV (31%) too low and the 3 recombinations 0.28 eV (22%) too high. In rev-vdW-DF2, 29 differences between them of over 0.2 eV (0.87 on average) were 58% off, and 86% had the right sign. So rev-vdW-DF2 missed our pass mark (0.2 eV and 25%, with differences under 50% off and 85% right in sign). RPBE met it. Trends between faces are barely tested. No measured case had a halogen, a precursor or a large ligand, or was on Mo or a silicide.", "No measured case had B, Si, P, a bare cluster or a C–C scission, and the error in an energy of formation grows with each atom.", "A random 162 steps were searched again on PET-MAD alone, about three times as hard and from another seed. In rev-vdW-DF2 its top was over 0.1 eV lower (about 14% of a typical barrier) in 24, and that much higher in 11. Only 10 of the lower ones were converged saddles that lead to the products, and those were at most 0.5 eV lower.", "As a test of the program alone, VASP made r²SCAN+rVV10 single points on the same structures for 1099 steps of smaller fragments without spin. Its barriers differed from our DFT code's by a mean 0.004 eV (0.6% of their mean size), and by at most 0.03."], "outcome": "The top is a saddle that was converged on DFT's forces, with a negative curvature along its mode. DFT relaxations from its two sides gave the structures before and after it. Those could stop at 0.05 eV/Å, so either may be a shelf and no true minimum.", "top_above_the_reactants_eV": {"rev-vdW-DF2": 1.38, "r²SCAN+rVV10": 1.43, "optB88-vdW": 1.36, "RPBE": 1.42, "range": "0.07 eV, 5% of their mean size (0.07 eV without RPBE)"}, "reaction_energy_eV": {"rev-vdW-DF2": -0.53, "r²SCAN+rVV10": -0.69, "optB88-vdW": -0.48, "RPBE": -0.5, "range": "0.21 eV, 38% of their mean size (0.21 eV without RPBE)", "signs": "agree"}, "rates": {"about": "By transition-state theory, at kT/h over the highest in free energy of the top and the two sides, with no tunnelling, diffusion or count of equivalent paths. Where two fragments meet, a constant is per site, and is to be multiplied by both coverages. The adsorbate's atoms vibrate harmonically on a rigid slab, with imaginary modes and those under 50 cm⁻¹ raised to that, which understates the entropy of what is loosely bound.", "°C": [200, 300, 400], "forward": {"rev-vdW-DF2_zero_point_change_to_the_top_eV": -0.06, "rev-vdW-DF2_prefactor_over_the_top_at_300_°C_per_s": "2.4e+13", "log10_rate_constant_per_s": {"rev-vdW-DF2": [-0.7, 1.8, 3.6], "r²SCAN+rVV10": [-1.3, 1.4, 3.2], "optB88-vdW": [-0.5, 2.0, 3.8], "RPBE": [-1.1, 1.5, 3.3], "range": [0.8, 0.6, 0.6], "range_without_RPBE": [0.8, 0.6, 0.6]}}, "backward": {"rev-vdW-DF2_zero_point_change_to_the_top_eV": 0.0, "rev-vdW-DF2_prefactor_over_the_top_at_300_°C_per_s": "1.7e+13", "log10_rate_constant_per_s": {"rev-vdW-DF2": [-7.2, -3.5, -1.0], "r²SCAN+rVV10": [-9.4, -5.4, -2.6], "optB88-vdW": [-6.3, -2.8, -0.4], "RPBE": [-7.2, -3.6, -1.0], "range": [3.1, 2.6, 2.2], "range_without_RPBE": [3.1, 2.6, 2.2]}}}, "in_rev-vdW-DF2": {"apart": {"chain-C6*": "C to 2 Al and 2 Ti (×2); C to 1 Al and 1 Ti (×4)", "CCC*": "C to 2 Al and 2 Ti (×2); C to 2 Al and 1 Ti"}, "along_the_path": {"before": {"eV_against_the_top_on_the_structures_mesh": -1.38, "parting_C3–C4_Å": 1.43, "bonded": "C to 2 Al and 2 Ti (×2); C to 1 Al and 1 Ti (×4)"}, "top": {"eV_against_the_top_on_the_structures_mesh": 0.0, "parting_C3–C4_Å": 2.1, "bonded": "C to 1 Al and 2 Ti (×2); C to 1 Al and 1 Ti (×2); C to 2 Al and 1 Ti; C to 2 Al and 2 Ti"}, "after": {"eV_against_the_top_on_the_structures_mesh": -0.44, "parting_C3–C4_Å": 2.84, "bonded": "C to 1 Al and 2 Ti (×2); C to 1 Al and 1 Ti (×2); C to 2 Al and 1 Ti; C to 2 Al and 2 Ti"}}, "at_the_top": {"bonds_to_the_slab_Å": {"C1–Al(s)": [1.95], "C1–Ti(s)": [2.12, 2.26], "C2–Al(s)": [2.14], "C2–Ti(s)": [2.26], "C3–Al(s)": [1.94, 2.3], "C3–Ti(s)": [2.32], "C4–Al(s)": [2.01], "C4–Ti(s)": [2.1, 2.23], "C5–Ti(s)": [2.15], "C5–Al(s)": [2.4], "C6–Ti(s)": [2.11, 2.22], "C6–Al(s)": [2.13, 2.17]}, "own_bonds_Å": {"C1–C2": 1.35, "C2–C3": 1.34, "C4–C5": 1.34, "C5–C6": 1.36}, "bader_charge_e": -5.67, "bader_charges_e": {"C1": -1.16, "C2": -0.65, "C3": -0.96, "C4": -0.97, "C5": -0.59, "C6": -1.34}, "work_function_eV": {"clean": 4.29, "with_it": 4.23}, "d_band_centre_of_the_bonded_atoms_when_clean_eV": 1.13, "largest_move_of_a_slab_atom_Å": 0.55, "wavenumbers_cm-1": "400i 190 246 322 343 352 375 399 421 432 443 485 508 528 1109 1171 1574 1588", "structure_Å": "C1 0.00 0.00 0.45; C2 -1.05 -0.70 0.93; C3 -1.63 -1.91 0.95; C4 -0.10 -3.22 0.38; C5 -0.22 -4.53 0.67; C6 -0.53 -5.79 0.28; Ti(s) -0.46 1.14 -1.27; Ti(s) -0.41 -1.68 -1.00; Al(s) 1.92 -0.16 0.17; Al(s) -2.99 -0.23 0.15; Al(s) -3.05 -3.02 0.23; Ti(s) -0.51 -4.42 -1.46; Al(s) 1.89 -3.05 0.14; Al(s) 1.63 -5.94 0.10; Ti(s) -0.54 -7.22 -1.26; Al(s) -2.64 -5.86 0.08"}}, "run_times": ["a search for a fragment's poses with the learned potential PET-MAD (90 atoms): 861 s on 16 vCPUs (Intel Xeon).", "a search for a step's saddles with the learned potential PET-MAD (90 atoms): 448 s on 16 vCPUs (Intel Xeon).", "rev-vdW-DF2 search for a saddle and its ends in our DFT code, with the learned potential PET-MAD choosing the steps, 2 runs (90 atoms): 439 to 533 s each on 16 vCPUs (AMD EPYC).", "rev-vdW-DF2 relaxation of a slab in our DFT code (84 atoms): 24 s on 16 vCPUs (AMD EPYC).", "rev-vdW-DF2 single point on a slab in our DFT code, with a search for lower electronic states, 3 runs (84 to 90 atoms): 16 to 1,045 s each on 16 vCPUs (AMD EPYC, Intel Xeon).", "r²SCAN+rVV10 single point on a slab in our DFT code, with a search for lower electronic states, 2 runs (84 to 90 atoms): 80 to 175 s each on 16 vCPUs (AMD EPYC, Intel Xeon).", "optB88-vdW single point on a slab in our DFT code, with a search for lower electronic states, 2 runs (84 to 90 atoms): 35 to 145 s each on 16 vCPUs (AMD EPYC, Intel Xeon).", "RPBE single point on a slab in our DFT code, with a search for lower electronic states, 2 runs (84 to 90 atoms): 23 to 64 s each on 16 vCPUs (AMD EPYC, Intel Xeon).", "searches for saddles and their ends with a learned potential, and not DFT (90 atoms): 8 s on one shared H100.", "rev-vdW-DF2 force constants of an adsorbate by finite differences in our DFT code (90 atoms): 528 s on 16 vCPUs (AMD EPYC)."]}